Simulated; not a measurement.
{"formula": "LuAuSi", "space_group": "P-6m2", "property": "surface energy and work function", "of": {"face": "(1 0 -1 0)", "terminations": ["Au, with Si at 1.24 Å beneath it as cut", "Lu, with Si at 1.24 Å beneath it as cut"]}, "method": {"name": "r²SCAN on a slab", "program": "dft", "known_error": "In our r²SCAN tests, work functions were 0.2 eV too low on average and up to 0.7 (37 faces of 16 crystals), and five elements' mean surface energies within 21% of measurement; compounds' are untested."}, "notes": ["The surface stress is rough: in our test on one face of a metal, it went from 0.8 to 1.9 N/m with the mesh and the thickness.", "The cut breaks 26.0 Lu–Au (2.93 to 3.19 Å), 13.0 Lu–Si (2.90 to 3.22 Å) and 6.5 Au–Si (2.52 Å) bonds per nm², for the two new faces together.", "The slab's two sides differ, so its energy and stress are their means, and any pair of numbers is in the order of the terminations.", "The slab is bare and stoichiometric. A learned potential (PET-OMat) chose its cut and starting positions, from which r²SCAN relaxed it, with its middle held. A reconstruction may have been missed, and no other thickness was tried.", "The values leave out spin–orbit coupling."], "structure": {"cell": {"a": 4.282, "c": 7.175}, "sites": [["Lu", "1a", 0, 0, 0], ["Lu", "1b", 0, 0, 0.5], ["Au", "2h", "1/3", "2/3", 0.2181], ["Si", "2i", "2/3", "1/3", 0.2882]], "relaxed_in": "r²SCAN", "starting_structure": "a measured one from the Crystallography Open Database", "slab": {"atoms": 24, "thickness_A": 14.8, "surface_cell": {"a": 4.28, "b": 7.18, "gamma": 90.0}}}, "values": {"mean_surface_energy_J_per_m2": 1.69, "work_function_eV": [4.04, 2.72], "mean_tensile_surface_stress_averaged_over_directions_N_per_m": -0.1, "outer_atoms_move_out_from_slab_middle_A": [{"Au": -0.25}, {"Lu": {"least": -0.49, "greatest": -0.12}}]}, "ground_state": {"method": "r²SCAN", "program": "dft", "energy_above_hull_meV_per_atom": 0, "magnetic_order": "none"}, "notes_on_the_results": {"notes": ["Another cut of this face gives 1.69 J/m², as the mean of its two sides."]}, "run_times": {"this_property": ["The learned potential PET-OMat, first guess at the structure, which DFT may not use (6 atoms): 7 s on 4 vCPUs (AMD EPYC).", "The learned potential PET-OMat, screening and relaxations of candidate slabs, 3 runs (at most 112 atoms): from 33 s (1 face) to 3.7 min (12 faces) on 16 vCPUs (AMD EPYC), summing to 5.2 min.", "r²SCAN relaxation in a fixed cell, 5 runs (cell with vacuum): from 17 s (12 atoms, 81 k-points, 5 steps) to 81 s (24 atoms, 54 k-points, 7 steps) on 16 vCPUs, summing to 4.8 min.", "r²SCAN single point, 5 runs: from 42 s (12 atoms, 1,040 k-points) to 77 s (30 atoms, 78 k-points, cell with vacuum) on 16 vCPUs (AMD EPYC), summing to 5.1 min.", "r²SCAN single point, 4 runs: from 22 s (6 atoms, 1,690 k-points) to 83 s (6 atoms, 1,872 k-points) on 4 vCPUs (AMD EPYC), summing to 3.7 min.", "Together these used 4.3 vCPU-hours.", "These runs were for 5 cuts of its faces together."]}}